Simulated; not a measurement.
{"formula": "YFeAl", "space_group": "Amm2", "property": "Bader charges", "method": {"name": "r²SCAN, with Bader's analysis of the density", "program": "our DFT code", "known_error": "In our tests on over 100 crystals, our DFT code's and VASP's mean charges of an element differed by 0.01 e in the median, and by about 0.3 e at most, in perchlorates, where our DFT code's match a calculation with all the electrons."}, "notes": ["Sites are numbered by element in the order of the structure's list, and are given only where an element's atoms differ by 0.05 e or more.", "A Bader charge is not an oxidation state: in a salt it's usually smaller, and in an alloy it also counts how the atoms share the space.", "Our own script averages the atoms' charges, and gives any maximum of the density on a bond between two like atoms of a non-metal or metalloid to those atoms.", "Electrons between the atoms, as in an electride, count as an atom's unless the density has a maximum there.", "The remaining notes are on the crystal's structure and ground state.", "r²SCAN puts the magnetic metals Cr, Fe and Co too low in energy beside many of their compounds, so one that has been made can seem unstable, most of all where that element is among its competing phases.", "r²SCAN can give a metal moments that are too large, or that the real one lacks, and can choose the wrong order."], "values": {"mean_charges_e": {"Y": 1.44, "Fe": -0.94, "Al": -0.5}, "charges_of_unlike_sites_e": {"Fe1": -1.01, "Fe2": -0.86, "Al1": -0.15, "Al2": -0.56, "Al3": -0.64}, "mean_basin_volumes_Å3": {"Y": 16.4, "Fe": 19.9, "Al": 19.8}}, "structure": {"cell": {"a": 8.663, "b": 5.484, "c": 9.451}, "sites": [["Y", "4c", 0.1842, 0, 0], ["Y", "4c", 0.3032, 0, 0.3321], ["Fe", "4c", 0.241, 0, 0.6722], ["Fe", "4d", 0, 0.2277, 0.7523], ["Al", "2a", 0, 0, 0.5044], ["Al", "2b", 0.5, 0, 0.8325], ["Al", "4e", 0.5, 0.2458, 0.5852]], "relaxed_in": "r²SCAN", "starting_structure": "a calculated one from the Alexandria database"}, "ground_state": {"method": "r²SCAN", "program": "our DFT code", "energy_above_hull_meV_per_atom": 32, "magnetic_order": "antiferromagnetic"}, "run_times": {"this_property": ["Our DFT code, r²SCAN single point with Bader charges (24 atoms, 243 k-points, spin-polarised): 3.4 min on 16 vCPUs (Intel Xeon)."]}}